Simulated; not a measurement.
{"formula": "C2H6O2", "space_group": "P2_12_12_1", "property": "lattice thermal conductivity", "of": {"temperature_K": 600}, "method": {"name": "the phonons' Boltzmann equation with three-phonon, four-phonon and isotope scattering, and wave-like tunnelling between branches, on forces from r²SCAN+rVV10", "program": "The DFT code, phono3py 4.13 and FourPhonon 1.3, with our own scripts for the force constants", "known_error": "In our tests near 300 K, some in PBEsol, crystals that were too anharmonic for this method or had imaginary modes came out at 0.3 to 4 times the measured value."}, "notes": ["An element's sites are numbered in the order in which the structure lists them.", "Wavevectors q are in the reciprocal axes of the conventional cell.", "The remaining notes are on the crystal's structure and ground state.", "In a crystal of molecules, the gap in r²SCAN+rVV10 was typically 35 to 45% narrower than by G₀W₀ in our tests."], "caution": "Some of these results are doubtful; see the notes after them.", "structure": {"cell": {"a": 4.803, "b": 6.724, "c": 9.124}, "sites": [["C", "4a", 0.0257, -0.0099, 0.3712], ["C", "4a", 0.1009, 0.9786, 0.5315], ["H", "4a", 0.0122, 0.8437, 0.5798], ["H", "4a", 0.0934, 0.6014, 0.8026], ["H", "4a", 0.1069, 0.8591, 0.3144], ["H", "4a", 0.122, 0.1219, 0.3224], ["H", "4a", 0.1612, 0.3726, 0.6228], ["H", "4a", 0.1717, 0.0289, 0.0421], ["O", "4a", 0.0054, 0.649, 0.894], ["O", "4a", 0.2318, 0.5056, 0.6502]], "relaxed_in": "r²SCAN+rVV10", "starting_structure": "a measured one from the Crystallography Open Database"}, "values": {"conductivity_W_per_m_K": null}, "ground_state": {"method": "r²SCAN+rVV10", "program": "dft", "energy_above_hull_meV_per_atom": 157, "magnetic_order": "none"}, "notes_on_the_results": {"notes": ["The conductivity isn't settled, since the calculation gives its phonons a mean width of 52.3% of their frequencies, counting none as over 100%, which is too wide for the method, whose limit is 8%. That width may be the method's error, since the crystal has stiff bonds, with phonons up to 3355 cm⁻¹, and where such bonds swing, as in a molecular ion, this method can overstate four-phonon scattering. Without four-phonon scattering, whose calculated rates are unsure once they are so high, the mean width would be 6.2%. The fitted force constants give no imaginary phonon.", "Much of the heat would pass by tunnelling between modes, which this method overestimates in a crystal of weakly bound layers, chains or molecules. The solution itself came to 4.55 W/(m K), as a mean over directions. That and the figures below may be far off, and count as no values. In our tests, crystals that were too anharmonic mostly came out at 0.4 to 0.9 times their measured conductivities, but CuI at 4 times. The force constants were fitted to the forces in 70 randomly displaced supercells, with Born charges found by perturbation theory with r²SCAN.", "By direction, the solution came to 4.46 W/(m K) along a, 5.74 along b and 3.43 along c. The lowest isn't settled, since much of it is tunnelling between modes, which this method overestimates across weakly bound layers or chains. The middle principal value, 4.46, may be too high, since 98% of it is tunnelling between modes, which this method overestimates across weakly bound chains or molecules.", "The heat capacity is 3.17 MJ/(m³ K). In displacements as large as classical thermal motion's, the cubic forces are 20% of the harmonic ones. The strongest bonds set that figure, which says little of a loosely held atom. Over all the modes, most of which carry little heat, the phonons' widths are on average 52.3% of their frequencies, and would be 6.2% without four-phonon scattering. Four-phonon collisions make 62% of the scattering of those that carry the heat.", "Half of the heat is carried by phonons below 39 cm⁻¹, and nine tenths below 207, in a spectrum that reaches 3355 and whose widest gap runs from 1518 to 2991. Half is carried by free paths of over 0.95 nm, in modes that hold 0.45% of the heat capacity. Half is carried by phonons that are faster than 2.2 km/s, and half by those that live longer than 0.44 ps. These medians follow whichever modes still carry the heat, so more scattering can raise them.", "By frequency, in steps of 50 cm⁻¹ from zero, the shares of the heat are 62, 22, 4, 1, 2, 1, 2 and 2%, with 4% above 400. By branch, counted from the lowest at each wavevector, the first 6 carry 27, 34, 16, 2, 2 and 1%, and the other 114 together 17%.", "These are the 8 modes with the largest shares of the heat on this mesh of 105 wavevectors, each with its number of equivalent wavevectors, its frequency, speed and lifetime, and their joint share: branch 3 at q = (1/7, 0, 0), ×2, 38 cm⁻¹, 3.6 km/s, 1.0 ps, 7.3%; branch 2 at q = (0, 1/5, 0), ×2, 26 cm⁻¹, 2.6 km/s, 1.9 ps, 7.2%; branch 2 at q = (1/7, 0, 0), ×2, 32 cm⁻¹, 3.1 km/s, 1.2 ps, 6.5%; branch 1 at q = (1/7, 0, 0), ×2, 27 cm⁻¹, 2.6 km/s, 1.4 ps, 5.6%; branch 2 at q = (0, 1/5, 1/3), ×4, 42 cm⁻¹, 2.6 km/s, 0.60 ps, 4.7%; branch 2 at q = (1/7, 1/5, 0), ×4, 35 cm⁻¹, 2.8 km/s, 0.59 ps, 4.5%; branch 2 at q = (0, 0, 1/3), ×2, 34 cm⁻¹, 2.6 km/s, 0.79 ps, 4.2%; branch 1 at q = (0, 1/5, 0), ×2, 16 cm⁻¹, 1.5 km/s, 3.1 ps, 4.0%. The modes nearest Γ also stand for the longer waves that the mesh misses, so their shares, and those of the lowest frequencies, depend on the mesh. The four-phonon rates are sampled at random, so the lifetime and share of a mode that is scattered mostly that way can be far off.", "It would be 5% higher without four-phonon scattering, the same with one isotope of each element, and the same by relaxation times. Tunnelling between modes gives 98% of it, or 4.5 W/(m K), which is left out of the shares of the heat above. In grains of 100 nm, whose walls scatter every phonon, it is 4.54 W/(m K), or 100% as much. That includes 4.5 W/(m K) of tunnelling, which was calculated again with the walls' scattering added to the modes' widths. Of the heat in those grains, tunnelling aside, half is carried below 39 cm⁻¹ and nine tenths below 226, and the lowest three branches carry 77%. Tunnelling isn't calculated again for the mean values without four-phonon scattering and with one isotope of each element, but is held at 4.5 W/(m K).", "By the fitted force constants, the lowest optical mode at Γ is 51 cm⁻¹, moving the atoms mostly along c, with 54% of its kinetic energy on O (39% on O2 and 15% on O1) and 37% on C (21% on C1 and 17% on C2); and the lowest mode of the waves that double the cell, at q = (0, 1/2, 0), is 34 cm⁻¹, moving the atoms mostly along c, with 57% of its kinetic energy on O (32% on O2 and 25% on O1) and 35% on C (19% on C1 and 16% on C2). Under 40 cm⁻¹ the fit can be off by tens of cm⁻¹, and can hide a weak instability. A mode can be low because its atoms are heavy, so these shares needn't show which atom is held most loosely.", "At 600 K its phonons are strongly damped. Heat then also shifts their frequencies, which is left out, and can change the value by a third or more. The widths and the four-phonon share may be too high, and the conductivity too low, since the crystal has stiff bonds, with phonons up to 3355 cm⁻¹, and where such bonds swing, as in a molecular ion, this method can overstate four-phonon scattering. Hydrogen's zero-point motion is large, and its effect on the force constants is left out. In our test, r²SCAN gave LiH 1.5 times its measured conductivity, and NaH 3 times a pressed pellet's.", "In its harmonic spectrum, by frozen waves, a mode at Γ or on the zone's boundary is too soft, beside the calculation's noise, to be sure of its frequency or that it's real.", "The remaining notes are on the crystal's structure and ground state.", "Its volume ends 8% smaller than in the measured structure from which it began. The calculation leaves out thermal and zero-point expansion."]}, "run_times": {"this_property": ["Drawing of randomly displaced supercells: 7 s on 4 vCPUs (AMD EPYC).", "r²SCAN+rVV10 single point, 74 runs: from 4 s (120 atoms, 4 k-points) to 33 s (200 atoms, 4 k-points) on 16 vCPUs, summing to 15 min.", "r²SCAN DFPT permittivity and Born charges with their ground state (40 atoms, 36 k-points, further k-points of its own for the field's response): 14 s on 16 vCPUs (Intel Xeon).", "phono3py and FourPhonon, phonon Boltzmann transport with three-phonon scattering and randomly sampled four-phonon processes, after a fit of force constants to given forces (40 atoms, 105 three-phonon q-points): 12 min on 16 vCPUs (AMD EPYC).", "Together these used 7.3 vCPU-hours."]}}